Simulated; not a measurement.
{"formula": "YCuSe2", "space_group": "P2/m", "property": "point defect", "of": {"defect": "interstitial H"}, "method": {"name": "DD-RSH-CAM supercell at one k-point, with the atoms held where r²SCAN left them after a search in PBEsol, and corrected for its size", "program": "VASP 6.6.1, with our DFT code for the band gap and the permittivities, and pydefect 0.10.1 for the correction", "known_error": "Hydrogen's levels were 0.13 eV from measured ones on average in eight semiconductors."}, "notes": ["Charges from +1 to −1 were calculated, in a supercell of 48 atoms whose images lie 9.5 Å apart. There, at one mean-value k-point, away from Γ, VASP relaxed 13 defect structures with PBEsol, and then, with r²SCAN, the best at each charge that the defect held. A relaxation stops, often at its first step in the second functional, once it is predicted to gain under 4 meV more in the first or 8 meV in the second, and that gain is counted. One that runs out of steps may have up to 50 meV left. The size correction (after Kumagai and Oba) uses a static permittivity of 11.6 to 17.1 by axis.", "Only its likeliest places were calculated, so a lower one may have been missed. Only the nearest neighbours are listed, so longer bonds may be left out.", "The remaining notes are on the crystal's structure and ground state.", "r²SCAN puts Cu's and Ag's filled d levels too high, so such a compound's gap is typically 0.6 to 1.1 eV too narrow, and can close."], "caution": "Some of these results are doubtful; see the notes after them.", "structure": {"cell": {"a": 6.448, "b": 4.07, "c": 7.048, "beta": 91.22}, "sites": [["Y", "1a", 0, 0, 0], ["Y", "1f", 0, 0.5, 0.5], ["Cu", "2m", 0.3663, 0, 0.3397], ["Se", "2m", 0.2532, 0, 0.6718], ["Se", "2n", 0.2557, 0.5, 0.1711]], "relaxed_in": "r²SCAN", "starting_structure": "a calculated one from the Alexandria database"}, "values": {"host_band_gap_eV": 1.88, "stable_charges": [1, -1], "transition_levels": [{"charges": "+1/-1", "above_valence_band_eV": 1.08, "below_conduction_band_eV": 0.8}]}, "ground_state": {"method": "r²SCAN", "program": "our DFT code", "energy_above_hull_meV_per_atom": 7, "magnetic_order": "none"}, "notes_on_the_results": {"notes": ["VASP then ran DD-RSH-CAM on three of the defect's structures and on the perfect cell, with the atoms held. Those are the states that were stable in r²SCAN or might become so, and the hybrid hasn't tested any other charge. The valence-band top is the perfect cell's highest level, moved by r²SCAN's step from its k-point to the true top, and the gap of 1.9 eV is DD-RSH-CAM's by our DFT code. DD-RSH-CAM's share of exact exchange falls from 100% at short range to 12% at long range, which is the inverse of the crystal's electronic permittivity, and is half way between at 0.4 Å. In our tests DD-RSH-CAM gives Cu₂O its measured gap, but makes those of CuCl, CuBr and CuI 0.5 to 0.8 eV too wide.", "As the Fermi level rises through the gap, the defect's charge goes from +1 to −1. (+1/−1) lies 1.08 eV above the valence-band top and 0.80 eV below the conduction-band bottom. It takes more than one electron at once (negative U), and there the charge 0 lies 0.23 eV higher.", "Counting from the valence-band top, the study from r²SCAN's energies, in HSE06's gap of 1.6 eV, has (+1/−1) at 0.84 eV. That puts (+1/−1) 0.77 eV below HSE06's conduction-band bottom.", "At a charge of +1, it has 1 Se at 1.55 Å. At a charge of −1, it has 1 Cu at 1.72 Å and 3 Y at 2.23 to 2.25 Å.", "Another form of this crystal is 4 meV per atom lower, so this one may be unstable to a distortion that this supercell can't hold."]}, "run_times": {"this_property": ["Our DFT code, r²SCAN DFPT permittivity and Born charges with their ground state (8 atoms, 128 k-points, 432-point k-mesh for the density and further k-points of its own for the field's response): 77 s on 16 vCPUs (Intel Xeon).", "Our DFT code, RPA@r²SCAN dielectric matrix at one q-point with its ground state (8 atoms, 2 k-points, 771 empty bands, 150 eV screening cutoff): 9 s on 16 vCPUs (Intel Xeon).", "Our DFT code, DD-RSH-CAM single point (8 atoms, 105 k-points): 92 s on 16 vCPUs (Intel Xeon).", "Our DFT code, DD-RSH-CAM's screened stand-in single point with band energies (8 atoms, 105 k-points, bands at 3 k-points): 3.6 min on 16 vCPUs (Intel Xeon).", "Our DFT code, r²SCAN single point (8 atoms, 48 k-points): 9 s on 4 vCPUs (Intel Xeon).", "Our DFT code, HSE06 single point with band energies (8 atoms, 105 k-points, bands at 3 k-points): 3.4 min on 16 vCPUs (Intel Xeon).", "Our DFT code, r²SCAN single point with band energies (8 atoms, 96 k-points, bands at 4 k-points): 24 s on 4 vCPUs (Intel Xeon).", "Our DFT code, r²SCAN DFPT Γ-point phonons, permittivity and Born charges with their ground state (8 atoms, 128 k-points, 432-point k-mesh for the density and further k-points of its own for the field's response): 4.1 min on 16 vCPUs (Intel Xeon).", "pydefect, finite-size charge corrections, 15 runs: 2 to 3 s each on 4 vCPUs (AMD EPYC), summing to 40 s.", "Its runs, timed or not, include those on the perfect crystal, and the semilocal search for the defect's structures."]}}